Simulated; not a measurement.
{"formula": "CsPb2CrBr8", "space_group": "P-1", "property": "refractive index and optical absorption", "method": {"name": "r²SCAN+U+rVV10 by independent particles, moved to HSE06's gap, without excitons, local fields, phonons or spin–orbit coupling", "program": "dft", "known_error": "We have no test on magnets, and in our tests on 54 other crystals with direct gaps over 1.2 eV, it missed the refractive index measured below the gap by 3% on average."}, "notes": ["In a magnet one shift for all transitions is crude, and those within an ion's own shell, which colour many such crystals, are missing. If p, d or f levels of Pb form a band edge, spin–orbit coupling mixes them, which can brighten a weak or forbidden transition, though not one that parity forbids, and can shrink the spread between polarisations.", "The onsets share the error of HSE06's gap. In our tests on 44 magnetic insulators of 3d metals, HSE06 missed the measured gap, mostly an edge of absorption, by 0.7 eV on average, and was usually too wide.", "The remaining notes are on the crystal's structure and ground state.", "In our tests on five chlorides and bromides, the gap in r²SCAN with a U was up to 1.5 eV too narrow.", "r²SCAN+U+rVV10 can choose the wrong magnetic order, or give one to a crystal that really has none."], "values": {"refractive_index_at_long_wavelengths": 2.08, "electronic_permittivity": 4.32, "refractive_index_at_589_nm": 2.17, "refractive_index_at_589_nm_by_polarisation": {"nearly perpendicular to the ac plane": 2.13, "nearly perpendicular to the bc plane": 2.17, "at 9° from c": 2.23}, "birefringence_at_long_wavelengths": 0.082, "birefringence_at_589_nm": 0.099, "abbe_number": 14, "onset_of_direct_absorption_at_1_per_μm_eV": 3.12, "onset_above_band_gap_eV": 0.15, "onset_of_direct_absorption_at_10_per_μm_eV": 3.58, "direct_absorption_at_589_nm_per_μm": 0, "efficiency_of_an_ideal_solar_cell_0.5_μm_thick_by_direct_absorption_percent": 3.3}, "structure": {"cell": {"a": 7.05, "b": 7.022, "c": 8.413, "alpha": 71.96, "beta": 91.63, "gamma": 91.91}, "sites": [["Cs", "1a", 0, 0, 0], ["Pb", "2i", 0.4589, 0.4838, 0.2641], ["Cr", "1g", 0, 0.5, 0.5], ["Br", "2i", 0.0306, 0.4443, 0.2186], ["Br", "2i", 0.2524, 0.7734, 0.4222], ["Br", "2i", 0.2458, 0.2401, 0.6167], ["Br", "2i", 0.4811, 0.7849, 0.9377]], "relaxed_in": "r²SCAN+U+rVV10 (U = 1 eV on Cr)", "starting_structure": "a calculated one from the Alexandria database"}, "ground_state": {"method": "r²SCAN+U+rVV10", "program": "dft", "energy_above_hull_meV_per_atom": 22, "magnetic_order": "antiferromagnetic"}, "notes_on_the_results": {"notes": ["Every transition is moved up by 0.79 eV, which makes the least direct gap 3.00 eV, as in HSE06. The band gap in HSE06 is 2.97 eV, and without phonons nothing is absorbed between the two.", "The transition across r²SCAN+U+rVV10's least direct gap is forbidden or nearly so: its Kane energy 2|p|²/m is under 0.01 eV. The first transition at that point whose mean Kane energy is 1 eV or more lies 2.02 eV higher.", "Some polarisation reaches 1 per μm at 3.07 eV, and at 3.20 eV all of them do, a spread of 0.12 eV. The first polarisation lies at 5° from c and the last at 30° from a, 67° apart.", "Up to 10 eV, the mean ε₂, smoothed by 0.1 eV, has peaks of 1.8 at 3.7 eV and 8.3 at 6.1 eV.", "Sunlight (AM1.5G) offers 2.0 mA/cm² above the band gap of 2.97 eV, of which a film 500 nm thick on a mirror, with no reflection at its front, absorbs 1.3. With only the radiative loss of a perfect absorber with that gap, a film's efficiency would be 3.3%."]}, "run_times": {"this_property": ["HSE06 single point with band energies (24 atoms, 12 k-points, bands at 9 k-points, spin-polarised): 61 s on 32 vCPUs (Intel Xeon).", "r²SCAN+U+rVV10 single point with independent-particle optics (24 atoms, 60 k-points, 253 bands, k·p interpolation between the k-points, spin-polarised): 5.4 min on 16 vCPUs (Intel Xeon).", "r²SCAN+U+rVV10 single point with independent-particle optics (24 atoms, 60 k-points, 1 k-point for the optics, 57 empty bands, spin-polarised): 3.1 min on 16 vCPUs (Intel Xeon).", "Together these used 2.8 vCPU-hours."]}}